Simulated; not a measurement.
{"property": "formation energy and charge levels of a defect in a 2D semiconductor or insulator", "host": "monolayer PdSe₂ (pentagonal)", "formula": "PdSe2", "defect": "Rh on a site of Pd", "symbol": "Rh_Pd", "series": ["Atoms on a site of Pd, in monolayer PdSe₂, with what is put in changing", "Monolayers with Rh on the site of a cation, with the host changing"], "method": "Plane-wave PAW DFT in our DFT code, on a free-standing monolayer that repeats only in its plane, with no symmetry and no vibrations. r²SCAN+rVV10 made 55 rough relaxations in a cell of 48 sites at one k-point, from different sites, remade bonds, random moves and net spins, and from the lowest neutral shapes among 120 relaxations in the learned potential PET-MAD and in another. r²SCAN+rVV10 relaxed the lowest few at each charge in the main cell of 72 sites at Γ, and HSE06, which has no dispersion here, relaxed the lowest few of those, and each charge's shape at the next. r²SCAN+rVV10 also tried HSE06's lowest. rev-vdW-DF2 relaxed only r²SCAN+rVV10's lowest, or failing that HSE06's. Each of these three functionals has its own lattice, which is held. Forces were brought under 0.025 eV/Å. The charges from −2 to +2 were tried. The screened hybrid is a single point on HSE06's structure. It is r²SCAN with a share of exact exchange that follows the sheet's calculated screening, from 7% at short range to 100% at long range. Spin–orbit coupling is only in the values that name it, which are single points with any moment along the normal. Each listed charge's lowest state in the main cell was tested by our DFT code's search for lower electronic states. A charged cell is corrected to a lone defect by our own form of the dielectric-slab correction (after Komsa and others, Phys. Rev. X 4, 031044), with r²SCAN+rVV10's static polarisabilities and the far atoms' potentials.", "lab_check_and_known_error": "This kind missed its lab check for levels, sites and ionisation energies, and passed it for the type of doping. The levels were measured by tunnelling in Mo and W dichalcogenides on substrates, while these sheets are free, and are themselves uncertain by 0.1 to 0.35 eV. With spin–orbit shifts added, HSE06's one-electron levels missed 21 measured depths by 0.30 eV on average (14% of the gap, against a mark of 10%), mostly by being shallower, and ordered 87% of clearly different pairs rightly. Its charge transition levels missed 12 by 0.29 eV (15%), the screened hybrid's by 0.27 (14%), and both ordered only 55% rightly. HSE06 had the measured type of doping in 24 of 26 cases, and the site, shape or spin in 10 of 14, some of them measured on thicker crystals, and two hosts' ionisation energies missed by 3% on average. Before doubtful measurements were set aside those were 25 of 29, 10 of 15 and, for three hosts, 6%. No formation energy was checked against a measurement. In r²SCAN+rVV10, and mostly in Mo and W dichalcogenides, a cell about twice as large moved formation energies and levels by 0.02 eV on average (under 1% of the mean energy or gap), though a shallow carrier's can move by 0.2. In that functional VASP repeated 49 formation energies to 0.02 eV on average (0.7% of their mean size), and 99 levels to under 0.01 eV (0.3% of the gap). In 59 cases from across this kind, a search with three times the starts found an HSE06 state that was over 0.1 eV lower (4% of a typical gap) at 10 of 195 charges, by up to 0.85 eV, though at none in a Mo or W dichalcogenide.", "definitions": "A defect counts as named while its guests stay near their sites and no other atom leaves its own by most of a bond. Other defects of the same atoms, such as swaps, weren't searched in full. Charge transition levels are thermodynamic, between the lowest shapes and spins found at each charge, and include the weakly screened energy of charging a sheet in vacuum. Of the band gaps, only the screened hybrid's and G₀W₀'s have that energy too, so a level just beyond another method's edge (a negative depth) can be inside a free sheet's gap. The screened hybrid's depths can be a few tenths of an eV too large, as its gap is mostly wider than G₀W₀'s and lacks spin–orbit coupling. A substrate or a dielectric would narrow the gap, and make donors and acceptors shallower. A carrier spreads over the cell if its mean weight on the outer half of the atoms is over 60% of that on all. A charge that is only such a carrier isn't counted, and a method that doesn't hold a charge has no value for its levels. A defect that is positive at mid-gap acts as a donor, and one that is negative as an acceptor, while a neutral one may still be a deep trap. There two charges are given where a level lies within 0.1 eV, and a neutral defect's spread carrier counts as given up. The screening length is 2π times the in-plane polarisability. One-electron levels are Kohn–Sham eigenvalues above that method's valence band, aligned by the far atoms with no charge correction. They're among the ten bands on either side of the last filled one, less those that spread over the cell. Without spin or spin–orbit coupling each holds two electrons. HSE06's solid reservoirs have r²SCAN+rVV10's cells, which are scaled to its own minimum unless they hold layers, chains or molecules. In a limit that is rich in one of the host's elements, the monolayer sets the other's, and no further compound is considered. A method in which the monolayer is unstable against its elements has no such limits. Heights count from the bent sheet, and nearest atoms are in Å from the defect's middle, with z along the normal. Moments are Hirshfeld's. A small v is a vacancy.", "notes": ["HSE06 suits metals poorly, so its formation energies that rest on metallic Pd are less sure, though the levels don't rest on that. In HSE06, r²SCAN+rVV10 and rev-vdW-DF2 that metal has a cohesion of about 3.0, 4.4 and 4.0 eV an atom.", "HSE06 suits metals poorly, so its formation energies that rest on metallic Rh are less sure, though the levels don't rest on that. In HSE06, r²SCAN+rVV10 and rev-vdW-DF2 that metal has a cohesion of about 4.4, 5.8 and 6.1 eV an atom.", "At the charge +2, r²SCAN+rVV10 didn't hold a further hole at the defect.", "At the charge +1, HSE06 didn't hold a further hole at the defect.", "At the charge -2, r²SCAN+rVV10 didn't hold a further electron at the defect."], "host_values": {"lattice_constants_Å": {"HSE06": [5.681, 5.846], "r²SCAN+rVV10": [5.642, 5.846], "rev-vdW-DF2": [5.678, 5.882]}, "bonds_in_HSE06_Å": {"Se–Se": [2.37], "Pd–Se": [2.43, 2.44]}, "band_gap_eV": {"HSE06": 2.21, "screened hybrid": 2.8, "r²SCAN+rVV10": 1.61, "rev-vdW-DF2": 1.39, "r²SCAN+rVV10 with spin–orbit coupling": 1.6, "G₀W₀ from r²SCAN, on HSE06's structure": 2.54}, "valence_band_from_the_vacuum_eV": {"HSE06": -5.97, "screened hybrid": -6.3, "r²SCAN+rVV10": -5.61, "rev-vdW-DF2": -5.6, "r²SCAN+rVV10 with spin–orbit coupling": -5.61}, "static_screening_length_in_r²SCAN+rVV10_Å": 28.5, "formation_energy_eV_per_formula_unit": {"HSE06": -1.3, "r²SCAN+rVV10": -0.51, "rev-vdW-DF2": -0.38}}, "formation_energy_when_neutral_eV": {"from fcc Rh and fcc Pd": {"HSE06": 0.53, "r²SCAN+rVV10": 0.75, "rev-vdW-DF2": 0.87}, "on the two limits": "They are lower bounds, since a guest's own compounds with the host's elements may form first, which can raise them by several eV.", "Se-rich, with Rh from fcc Rh": {"HSE06": -0.77, "r²SCAN+rVV10": 0.25, "rev-vdW-DF2": 0.49}, "Pd-rich, with Rh from fcc Rh": {"HSE06": 0.53, "r²SCAN+rVV10": 0.75, "rev-vdW-DF2": 0.87}}, "charge_with_the_Fermi_level_at_mid_gap": {"HSE06": "0", "screened hybrid": "0", "r²SCAN+rVV10": "0", "rev-vdW-DF2": "0"}, "charges_stable_within_the_gap": {"HSE06": [0, -1], "screened hybrid": [0, -1]}, "charge_transition_levels": [{"transition": "(0/-1)", "from_the_vacuum_eV": {"HSE06": -4.42, "screened hybrid": -4.53, "r²SCAN+rVV10": -4.55, "rev-vdW-DF2": -4.77, "r²SCAN+rVV10 with spin–orbit coupling": -4.55}, "above_the_valence_band_eV": {"HSE06": 1.56, "screened hybrid": 1.76, "r²SCAN+rVV10": 1.06, "rev-vdW-DF2": 0.83, "r²SCAN+rVV10 with spin–orbit coupling": 1.06}, "below_the_conduction_band_eV": {"HSE06": 0.65, "screened hybrid": 1.04, "r²SCAN+rVV10": 0.55, "rev-vdW-DF2": 0.56, "r²SCAN+rVV10 with spin–orbit coupling": 0.55}}], "agreement_of_the_methods": "HSE06, r²SCAN+rVV10 and rev-vdW-DF2 agree on the sign of the formation energy from the elements, and span 0.34 eV, or 39% of the largest. HSE06, screened hybrid, r²SCAN+rVV10 and rev-vdW-DF2 agree on its charge at mid-gap. From the vacuum, the 4 functionals' (0/-1) levels span 0.35 eV, or 16% of HSE06's gap.", "states": [{"charge": 0, "method": "HSE06", "net_spin_μB": 1, "structure": "One Rh lies on a site of Pd, with 4 Se at 2.45 Å.", "largest_moments_μB": ["Rh 0.94"], "Bader_charges_e": ["Rh +0.35"], "one_electron_levels_in_the_gap_eV": {"HSE06": ["1.57: down, empty, 79% on Rh, 16% on Se, 5% on Pd"], "r²SCAN+rVV10 with spin–orbit coupling": ["0.55: empty"]}, "nearest_atoms": ["Rh 0.00 0.00 0.01", "Se 0.61 -2.24 -0.73", "Se -0.62 2.24 0.75", "Se 2.22 0.70 -0.78", "Se -2.22 -0.70 0.78", "Se 3.45 -0.69 0.70", "Se -3.45 0.69 -0.69", "Se 0.62 3.62 -0.74", "Se -0.62 -3.62 0.75"]}, {"charge": -1, "method": "HSE06", "net_spin_μB": 0, "structure": "One Rh lies on a site of Pd, with 4 Se at 2.39 (×3) and 2.40 Å.", "Bader_charges_e": ["Rh +0.05"], "one_electron_levels_in_the_gap_eV": {"HSE06": ["0.11: filled, 72% on Se, 26% on Pd", "0.36: filled, 50% on Rh, 39% on Se, 11% on Pd", "0.45: filled, 64% on Rh, 28% on Se, 8% on Pd", "0.72: filled, 56% on Rh, 35% on Se, 10% on Pd"], "r²SCAN+rVV10 with spin–orbit coupling": ["0.09 (×2): filled", "0.30 (×2): filled", "0.47 (×2): filled", "0.70 (×2): filled"]}, "charge_correction_eV": 0.67, "nearest_atoms": ["Rh 0.00 0.00 -0.01", "Se -0.64 2.19 0.68", "Se 0.63 -2.19 -0.70", "Se -2.18 -0.70 0.70", "Se 2.18 0.70 -0.71", "Se 3.47 -0.68 0.75", "Se -3.47 0.67 -0.77", "Se -0.62 -3.61 0.75", "Se 0.62 3.61 -0.76"]}], "run_times": ["r²SCAN+rVV10 single point in our DFT code (48 atoms): 26 s on 4 vCPUs (AMD EPYC).", "r²SCAN+rVV10 rough relaxations of the search, up to eight in turn, in our DFT code, 14 runs (48 atoms): 82 to 3,841 s each on 4 vCPUs (AMD EPYC, Intel Xeon).", "relaxations with a learned potential, and not DFT (48 atoms): 9 s on one shared H100.", "relaxations with the learned potential PET-MAD, and not DFT (48 atoms): 121 s on 16 vCPUs (AMD EPYC).", "r²SCAN+rVV10 single point in our DFT code, 4 runs (72 atoms): 25 to 227 s each on 16 vCPUs (AMD EPYC, Intel Xeon).", "r²SCAN+rVV10 relaxation in our DFT code, 6 runs (72 atoms): 49 to 180 s each on 16 vCPUs (AMD EPYC, Intel Xeon).", "HSE06 single point in our DFT code (72 atoms): 16 s on one H200.", "HSE06 relaxation in our DFT code, 4 runs (72 atoms): 129 to 333 s each on 16 vCPUs (AMD EPYC, Intel Xeon).", "HSE06 search for a lower electronic state in our DFT code (72 atoms): 32 s on one H200.", "r²SCAN+rVV10 search for a lower electronic state in our DFT code, 2 runs (72 atoms): 244 to 249 s each on 16 vCPUs (AMD EPYC, Intel Xeon).", "screened hybrid single point in our DFT code (72 atoms): 26 s on one H200.", "screened hybrid single point with a search for a lower electronic state in our DFT code, 2 runs (72 atoms): 36 to 85 s each on one H200.", "rev-vdW-DF2 single point in our DFT code (72 atoms): 23 s on 16 vCPUs (AMD EPYC).", "rev-vdW-DF2 relaxation with a search for a lower electronic state in our DFT code, 2 runs (72 atoms): 41 to 203 s each on 16 vCPUs (AMD EPYC, Intel Xeon).", "r²SCAN+rVV10 spin–orbit single point in our DFT code (72 atoms): 11 s on one H200.", "r²SCAN+rVV10 spin–orbit single point with a search for a lower electronic state in our DFT code, 2 runs (72 atoms): 15 to 27 s each on one H200.", "HSE06 search for a lower electronic state in our DFT code (72 atoms): 1,076 s on 16 vCPUs (AMD EPYC)."]}